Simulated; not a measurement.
{"formula": "Mg4Se3S", "space_group": "Pmn2_1", "property": "doping limits", "method": {"name": "r²SCAN+rVV10 supercells of the charged native defects, at one k-point, corrected for their size, and set against HSE06's band edges", "program": "VASP 6.6.1, with our DFT code for the band edges and the permittivity, and pydefect 0.10.1 for the correction", "known_error": "Where two crystals' limits differed by 0.75 eV or more, the one with the lower value had reached the higher measured carrier density in 26 of 26 p-type pairs, mostly against three oxides, and 36 of 47 n-type ones, and in wide gaps the limits can be too hopeful by 0.7 eV or more."}, "notes": ["The limits are from vacancies of Mg, Se and S; interstitial Mg, Se and S; the antisites S on Mg, Se on Mg, Mg on S and Mg on Se. Net charges are in brackets, with any spin. With its electrons paired, each is taken at its usual charges, or, if it has none, at growing charges of both signs, up to one that is too great for it, and beyond 4 only as far as its ions' full charges lead. Unpaired electrons are tried where one of those states has a level for them. A listed state needn't be the defect's stable one anywhere in the gap, and at a high charge may include carriers that the host traps beside it. The supercell has 48 atoms, and its images lie 9.8 Å apart. There, at one mean-value k-point, away from Γ, VASP relaxed 116 defect structures with PBEsol, and then, with r²SCAN+rVV10, each defect's best at each charge that it held. A relaxation stops, often at its first step in the second functional, once it is predicted to gain under 4 meV more in the first or 8 meV in the second, and that gain is counted. One that runs out of steps may have up to 50 meV left. The size correction (after Kumagai and Oba) uses a static permittivity of 6.4 to 7.0 by axis.", "A limit is the Fermi level at which the first of these native defects costs nothing, and says nothing of whether a dopant dissolves or is shallow.", "The remaining notes are on the crystal's structure and ground state.", "The gap in r²SCAN+rVV10 is typically 20 to 30% too narrow, by our tests."], "caution": "Some of these results are doubtful; see the notes after them.", "values": {"host_band_gap_eV": 3.86, "p_type_limit_above_valence_band_eV": 0.39, "n_type_limit_below_conduction_band_eV": -0.58, "growth_for_these_limits": "the best for each doping"}, "structure": {"cell": {"a": 8.323, "b": 7.207, "c": 6.699}, "sites": [["Mg", "2a", 0, 0.1541, 0], ["Mg", "2a", 0, 0.8302, 0.4823], ["Mg", "4b", 0.2429, 0.6712, 0.0006], ["Se", "2a", 0, 0.163, 0.6161], ["Se", "4b", 0.2492, 0.3322, 0.1167], ["S", "2a", 0, 0.8316, 0.1162]], "relaxed_in": "r²SCAN+rVV10", "starting_structure": "a calculated one from the Alexandria database"}, "ground_state": {"method": "r²SCAN+rVV10", "program": "our DFT code", "energy_above_hull_meV_per_atom": 29, "magnetic_order": "none"}, "notes_on_the_results": {"notes": ["Aligned by the mean electrostatic potential, HSE06's valence-band top lies 0.36 eV below r²SCAN+rVV10's, and its conduction-band bottom 0.03 eV above r²SCAN+rVV10's, whose gap is 3.47 eV with the supercell's settings. The chemical potentials are bounded by the crystal's competing phases, calculated in our DFT code with r²SCAN+rVV10 at 0 K. Any lower form of its own formula is ignored. These energies put the crystal 29 meV per atom above its competing phases of other formulas, which is within the functional's error, so it is taken as level with them, which narrows the chemical potentials' range or fixes them.", "p-type limit: 0.39 eV, counted from the valence-band top into the gap. With the Fermi level there, interstitial Mg (2+) costs nothing. This is with chemical potentials, counted from the elements at 0 K, of −2.88 eV for Mg, −0.07 eV for Se and −0.52 eV for S, in equilibrium with solid MgS from the Materials Project, solid MgSe from the Materials Project and solid MgSe₂ from the Materials Project.", "In that growth, with the Fermi level at the valence-band top, the formation energies, in the order in which the donors would pin it, are −0.78 eV for interstitial Mg (2+), 0.18 eV for the Se vacancy (2+), 0.20 eV for Se on Mg (2+), 0.27 eV for the S vacancy (2+), 1.85 eV for Se on Mg (4+), 1.84 eV for Mg on Se (3+, spin 1/2), 1.35 eV for S on Mg (2+), 2.06 eV for S on Mg (3+, spin 1/2), 0.79 eV for Se on Mg (+, spin 1/2), 3.29 eV for S on Mg (4+), 2.77 eV for Mg on S (2+), 3.28 eV for Mg on Se (2+), 1.79 eV for S on Mg (+, spin 1/2), 2.30 eV for the S vacancy (+, spin 1/2), 2.34 eV for interstitial Mg (+, spin 1/2), 2.35 eV for the Se vacancy (+, spin 1/2), 5.85 eV for Mg on S (+, spin 1/2) and 6.24 eV for Mg on Se (+, spin 1/2). Where a defect costs more at a greater charge, by these energies it never takes that charge with the Fermi level in the gap. For Mg on S (4+), Mg on S (3+) and Mg on Se (4+) there is only a rough estimate from PBEsol, by which each would pin the Fermi level later. Interstitial Mg (2+) has 5 Se at 2.67 to 2.88 Å, 1 S at 2.93 Å and 3 Mg at 2.99 to 3.03 Å.", "n-type limit: −0.58 eV, counted from the conduction-band bottom into the gap, and so inside the band. Only with the Fermi level there would the Mg vacancy (2−) cost nothing. In a gap this wide, the error in that edge leaves it open whether n-type doping is hindered. This is with chemical potentials, counted from the elements at 0 K, of 0.00 eV for Mg, −2.95 eV for Se and −3.40 eV for S, in equilibrium with elemental Mg, solid MgS from the Materials Project and solid MgSe from the Materials Project.", "In that growth, with the Fermi level at the conduction-band bottom, the formation energies, in the order in which the acceptors would pin it, are 1.16 eV for the Mg vacancy (2−), 2.21 eV for interstitial S (2−), 2.24 eV for the S vacancy (2−), 2.28 eV for the Se vacancy (2−), 3.54 eV for the S vacancy (3−, spin 1/2), 3.66 eV for the Se vacancy (3−, spin 1/2), 2.57 eV for interstitial Se (2−), 5.13 eV for S on Mg (4−), 1.43 eV for the S vacancy (−, spin 1/2), 5.96 eV for Mg on Se (4−), 7.69 eV for Mg on Se (5−, spin 1/2), 4.71 eV for Mg on Se (3−, spin 1/2), 6.36 eV for Mg on S (4−), 1.60 eV for the Se vacancy (−, spin 1/2), 5.05 eV for Se on Mg (3−, spin 1/2), 5.31 eV for Mg on S (3−, spin 1/2), 5.86 eV for S on Mg (3−, spin 1/2), 4.06 eV for Mg on Se (2−), 4.16 eV for Mg on S (2−), 4.83 eV for Se on Mg (2−), 5.22 eV for S on Mg (2−), 3.28 eV for the Mg vacancy (−, spin 1/2), 3.61 eV for Mg on Se (−, spin 1/2), 3.76 eV for interstitial S (−, spin 1/2), 3.84 eV for interstitial Se (−, spin 1/2), 3.88 eV for Mg on S (−, spin 1/2), 6.32 eV for Se on Mg (−, spin 1/2) and 7.00 eV for S on Mg (−, spin 1/2). Where a defect costs more at a greater charge, by these energies it never takes that charge with the Fermi level in the gap. For a lower form of S on Mg (4−) and Se on Mg (4−) there is only a rough estimate from PBEsol, by which each would pin the Fermi level later. Around the Mg vacancy (2−), its nearest S (at first 2.45 Å away) moves by under 0.05 Å on average, and its 3 nearest Se (at first 2.57 Å away) move about 0.05 Å inwards.", "HSE06 often falls short in a gap this wide. DD-RSH-CAM, a hybrid whose exact exchange follows the crystal's screening in r²SCAN, puts the band edges 4.8 eV apart, by our DFT code and without spin–orbit coupling. With its edges in place of HSE06's, the same defects would give a p-type limit of 0.96 eV and an n-type limit of −0.19 eV. In our tests on four oxides and nitrides, published n-type limits lay within about 0.2 eV of DD-RSH-CAM's, and three p-type ones between the two hybrids'.", "Se on Mg (3+) is left out, since it doesn't hold that charge here, and takes electrons from the valence band or from distant atoms. Whether a defect holds a charge was tested only in PBEsol or r²SCAN, so a state that is left out might be held with the Fermi level between r²SCAN's band edge and HSE06's.", "The remaining notes are on the crystal's structure and ground state.", "Learned potentials relaxed some other structures of this formula and put them higher, and DFT didn't calculate them, so one may still be lower."]}, "run_times": {"this_property": ["Our DFT code, r²SCAN single point, 2 runs (16 atoms): 16 s (24 k-points) and 39 s (96 k-points) on 4 vCPUs (AMD EPYC).", "Our DFT code, r²SCAN single point with band energies (16 atoms, 24 k-points, bands at 72 k-points): 21 s on 16 vCPUs (AMD EPYC).", "Our DFT code, r²SCAN single point with band energies, 3 runs (16 atoms): from 16 s (24 k-points, bands at 5 k-points) to 25 s (54 k-points, bands at 4 k-points) on 4 vCPUs (AMD EPYC), summing to 60 s.", "Our DFT code, HSE06 single point (16 atoms, 3×3×3 k-mesh): 69 s on 16 vCPUs (AMD EPYC).", "Our DFT code, r²SCAN DFPT Γ-point phonons, permittivity and Born charges with their ground state (16 atoms, 24 k-points, further k-points of its own for the field's response): 83 s on 16 vCPUs (AMD EPYC).", "pydefect, finite-size charge corrections, 162 runs: 2 to 7 s each on 4 vCPUs, summing to 6.6 min.", "Our DFT code, r²SCAN DFPT permittivity and Born charges with their ground state (16 atoms, 24 k-points, further k-points of its own for the field's response): 23 s on 16 vCPUs (AMD EPYC).", "Our DFT code, RPA@r²SCAN dielectric matrix at one q-point with its ground state (16 atoms, 2 k-points, 1,676 empty bands, 150 eV screening cutoff): 72 s on 16 vCPUs (AMD EPYC).", "Our DFT code, DD-RSH-CAM single point (16 atoms, 3×3×3 k-mesh): 68 s on 16 vCPUs (AMD EPYC).", "Its runs, timed or not, include those on the perfect crystal, and any on an element, but not those behind its hull of competing phases."]}}